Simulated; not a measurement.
{"formula": "Rb3WF8", "space_group": "Cmc2_1", "property": "magnetic ground state among collinear orders", "method": {"name": "r²SCAN+U (U = 3 eV on W)", "program": "dft", "known_error": "On oxides and halides with a U in our tests, it told rightly whether a magnet has a net moment or is an antiferromagnet in 158 of 184, missed measured ordered moments by 0.3 μB on average, and gave an order to 10 of 11 that really have none. Its competing phases and elements may have used any of our builds. Put on one zero, their energies agreed within 0.13 meV per atom in nine of ten, but about one magnetic run in fifty ended in another state."}, "notes": ["The moments are spins alone, and a site's is that within a sphere whose radius is about 0.4 of its atom's shortest bond. That holds only a third to three quarters of a 4d or 5d ion's spin.", "The values with spin–orbit coupling rest on a further run, with no atom moved and the spins started along c. All the others leave it out.", "This is the lowest state found from eight collinear starts.", "The gap in r²SCAN+U may be too narrow, but a U on Mo or W can also open a gap in a crystal that is really a metal.", "The magnetic orders were compared without spin–orbit coupling, which is strong on W, and can change which is lowest.", "A U can give moments to a compound with one d electron that really has none, as it does the metal SrVO₃, and VO₂, whose ions really pair.", "With a U, an order of the d orbitals can distort a crystal far more than it really does."], "caution": "Some of these results are doubtful; see the notes after them.", "structure": {"cell": {"a": 8.601, "b": 14.736, "c": 6.546}, "sites": [["Rb", "4a", 0, 0.1573, 0], ["Rb", "8b", 0.2321, 0.078, 0.4962], ["W", "4a", 0, 0.3359, 0.5035], ["F", "4a", 0, 0.0003, 0.7421], ["F", "4a", 0, 0.2063, 0.4271], ["F", "4a", 0, 0.3388, 0.2055], ["F", "4a", 0, 0.44, 0.6883], ["F", "8b", 0.1453, 0.2831, 0.699], ["F", "8b", 0.1944, 0.3951, 0.4219]], "relaxed_in": "r²SCAN+U (U = 3 eV on W)", "starting_structure": "a guess, made by putting other elements into another crystal's structure, and relaxing or resizing it with learned potentials"}, "values": {"magnetic_order": "ferromagnetic", "kind_of_order_is_decided_in_this_method": false, "net_moment_μB_per_formula_unit": 1.0, "magnetisation_T": 0.056, "site_moments_μB": {"W": 0.48}, "with_spin_orbit": {"sizes_of_spin_moments_μB": {"W": 0.47}, "net_spin_moment_μB_per_formula_unit": 0.99}, "without_it_on_the_same_k_points": {"sizes_of_spin_moments_μB": {"W": 0.48}, "net_spin_moment_μB_per_formula_unit": 1.0}}, "ground_state": {"method": "r²SCAN+U", "program": "dft", "energy_above_hull_meV_per_atom": 0}, "notes_on_the_results": {"notes": ["The lowest orders that were compared lie within 1 meV per magnetic atom of each other, so in this method the crystal would order only below about 10 K, if at all, unless other pairs of spins couple more strongly.", "The crystal's relaxation began in space group P6_3mc with 24 atoms in the primitive cell, and didn't keep that symmetry.", "The magnetic order is undecided, since the lowest states are too close to rank with confidence. One of them has opposed spins and no net moment, and the values are for another.", "The electrons with a U may settle in several states, and this is the lowest that a search found in this cell. The orbitals with a U have less symmetry than the starting structure, and the atoms were free to follow. A run that starts from free atoms' orbitals, with high parallel spins, ends instead in a metal. That lies 39 meV per atom above the lowest state that a search of the orbitals finds, with both on a starting guess that a learned potential had relaxed and DFT hadn't."]}}